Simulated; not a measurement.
{"formula": "AlWO4", "space_group": "Cmmm", "property": "barrier to an ion's migration", "of": {"ion": "Al", "charge": 3, "mechanism": "vacancy", "path": "the easiest that leads in all three directions"}, "method": {"name": "r²SCAN+U (U = 3 eV on W) in a supercell, on paths from nudged elastic bands in the learned potential PET-OMat", "program": "The DFT code, with UPET 0.3.1 and ASE 3.30 for the paths"}, "notes": ["The barrier is the least energy, above the lowest form of one isolated vacancy, at which the hops that were found join into one network in three directions. The energy to make the vacancy, its binding to other defects, and zero-point motion are left out.", "The supercell has 72 atoms and repeats every 9.0 Å, with the crystal's lattice held. The vacancy is made by removing Al³⁺, against a uniform background charge, so no polaron goes with it. A real vacancy may take a lower charge than that.", "The potential's own figures come from structures that the learned potential PET-OMat relaxed and DFT didn't. The potential was trained on PBE, and has no notion of charge.", "The limiting hop is that of DFT's path, and needn't be the one that sets the potential's own barrier.", "The search follows a limited number of forms and hops, and can miss a lower path.", "Fixed settings of the search for hops, unless a run says otherwise: BFGS relaxes the defect's forms to 0.015 eV/Å or for 150 steps, whichever comes first. Each hop is first relaxed halfway along, in up to 5 of the roomiest ways past the atoms in between. Only hops that may bear on a barrier, and a few more, get a band, by one of those ways. Another way gets one only if its middle lies below that band's top, so a lower way can be missed. A band starts with 5 to 9 images between its ends, and has springs of 1 eV/Å² and the improved tangent. FIRE moves it to 0.3 eV/Å or for 25 steps, and then, with its top image climbing and looser limits for the others, to 0.04 eV/Å or for 80 steps. A band that passes a resting place is split there. A top image that hasn't settled is then moved on its own, by BFGS. A hop is given up if its ends relax to other places, if over 0.12 eV/Å is left on its top image, or if an atom jumps over 2.2 Å between images. In a larger cell BFGS relaxes each form and saddle to 0.01 eV/Å or for 110 steps, with a saddle kept from moving along its band. Any band still running 120 minutes into the search is stopped, and so is any relaxation at 180 minutes.", "Fixed settings of DFT's correction of a hop: it takes up to 10 quasi-Newton steps, which start from the potential's force constants and move no atom over 0.2 Å. They end once the next is predicted to change the energy by under 0.02 eV, or 0.06 after the last that is allowed, and that change is added. A saddle whose first forces reach 0.15 eV/Å (rms) is also tested by a step off it, if any step is left.", "The values leave out spin–orbit coupling.", "The remaining notes are on the crystal's structure and ground state.", "A measured crystal that otherwise matches it is reported with a distortion to a lower symmetry, which the calculated one lacks.", "The gap in r²SCAN+U may be too narrow, but a U on Mo or W can also open a gap in a crystal that is really a metal.", "The magnetic orders were compared without spin–orbit coupling, which is strong on W, and can change which is lowest.", "r²SCAN+U can choose the wrong magnetic order, or give one to a crystal that really has none.", "A U can give moments to a compound with one d electron that really has none, as it does the metal SrVO₃, and VO₂, whose ions really pair."], "caution": "Some of these results are doubtful; see the notes after them.", "structure": {"cell": {"a": 6.304, "b": 6.469, "c": 2.96}, "sites": [["Al", "2a", 0, 0, 0], ["W", "2c", 0.5, 0, 0.5], ["O", "4h", 0.1973, 0, 0.5], ["O", "4i", 0, 0.2906, 0]], "relaxed_in": "r²SCAN+U (U = 3 eV on W)", "starting_structure": "a calculated one from the Materials Project"}, "values": {"barrier_in_all_three_directions_eV": 2.31, "hops_calculated_in_DFT": [{"between": "two Al sites", "length_Å": 2.96, "direction": "along c", "saddle_above_the_lowest_form_eV": 2.21}, {"between": "two Al sites", "length_Å": 4.52, "direction": "along ⟨110⟩", "saddle_above_the_lowest_form_eV": 2.31}], "neighbours_of_the_moving_ion": {"at_the_limiting_saddle": "4 O at 1.73 to 1.85 Å", "nearest_other_atom_there": "O at 2.28 Å", "nearest_O_there_had_they_not_moved": "1.52 to 2.00 Å", "nearest_O_when_it_is_on_its_lattice_site": "6 at 1.88 to 1.93 Å"}, "by_the_learned_potential_alone": {"barrier_in_all_three_directions_without_size_correction_eV": null, "energies_along_the_limiting_hop_without_size_correction_eV": [0.02, 0.44, 1.86, 2.18, 2.31, 2.16, 2.31, 2.18, 1.87, 0.46, 0.01], "limiting_hop_bows_by_Å": 0.2}}, "ground_state": {"method": "r²SCAN+U", "program": "dft", "energy_above_hull_meV_per_atom": 7, "magnetic_order": "antiferromagnetic"}, "notes_on_the_results": {"notes": ["The barrier isn't corrected for the strain between the defect and its periodic copies, which is often worth 0.1 eV. The potential's correction, from a cell of 288 atoms (12.9 Å), wasn't applied, since its energies shift there against each other by up to 0.68 eV, which is more than strain would explain, so the cell's size may matter more than usual. By a sum over point charges, the charge's interaction with its copies makes the barrier too high by about 6.4 eV divided by the static permittivity, which wasn't calculated.", "In the potential, and before any correction for the cell's size, the limiting hop has a resting place on the way, 0.15 eV below the saddle.", "The supercell's net moment is 0.0 μB with the vacancy at rest, and 0.0 at the saddle. Each was started from one pattern of spins, and other states of the spins or orbitals, which weren't searched, could shift the barrier.", "On the potential's vacancy and saddle, r²SCAN+U found forces of 1.07 eV/Å (rms). Relaxing them in r²SCAN+U moved atoms by up to 0.16 Å. That took 2 steps for the vacancy and 2 steps for the saddle.", "Of 3 candidate hops, the potential has a finished band for 2. Those with no finished band include one of 5.40 Å along ⟨112⟩, whose roughly relaxed middle lies at 4.39 eV.", "The easiest path, which crosses the crystal along c, takes 2.01 eV with a size correction, by a calculation that rests partly on structures which only the potential relaxed.", "The potential's own barrier has no value, since the top of a hop that may decide the barrier changes from 2.31 to 2.80 eV between supercells of 72 and 288 atoms. Taken as they stand, its energies give 2.39 eV in this supercell. To the potential this lattice is squeezed, with a mean pressure of 11.6 GPa, which can shift its own values. PET-OMat learned the oxides and fluorides of W with a Hubbard U. PET-OMat takes no spins as input, and learned mostly from parallel ones.", "In the supercell the potential has 2.39 eV for the saddle that limits its own easiest path, and on the same structures, with no atom moved, a second potential, MACE-MPA-0, has 2.02 eV.", "The remaining notes are on the crystal's structure and ground state.", "The crystal lies 7 meV per atom above another structure of this formula, a measured one (COD 1544388) in space group C2/m.", "A U works against bonds between atoms of Mo or W, and favours moments in their place: in our tests with r²SCAN, it removed the pairs of MoO₂'s measured structure, and took the real La₂Mo₂O₇ from 9 to 67 meV per atom above the hull. Here such atoms have moments and lie near enough to bond, so those moments, the structure and any gap may be false, and the crystal may seem more stable than it is."]}, "run_times": {"this_property": ["The learned potential PET-OMat, relaxations and nudged elastic bands for a vacancy's hops, then single points of the smaller cell in MACE-MPA-0 (71 atoms, at least 2 paths, minima and saddles relaxed again with 287 atoms): 7.1 min on 16 vCPUs (AMD EPYC).", "The learned potential PET-OMat, finite-difference Hessian to precondition DFT's steps, 3 runs (71 atoms): 44 to 51 s each on 4 vCPUs (AMD EPYC), summing to 2.4 min.", "r²SCAN+U single point, 16 runs (71 atoms, 1 k-point, spin-polarised, charged cell): 35 s to 2.8 min each on 4 vCPUs (AMD EPYC), summing to 15 min.", "Together these used 3.0 vCPU-hours."]}}